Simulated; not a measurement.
{"series": "HBr splitting across Si–H in amorphous films", "what_changes": "the film", "about": "These values are gathered from the members' own records, and the series may have further members that aren't given here. A pair of members is compared in the methods that have both. The methods disagree on it if two put it in opposite orders, each by more than any stated margin, and it's otherwise too close to tell if one is within that margin. Signs are counted likewise. A percentage is null where the mean size is within the margin. Agreement between methods doesn't show that they're right.", "quantities": [{"quantity": "the lowest top over the free gas, in eV", "methods_and_checks": ["Plane-wave PAW DFT in VASP 6.6.1, at Γ, in periodic amorphous cells with no surface, which a learned potential quenched or annealed and DFT relaxed. The learned potential PET-MAD searched the bonds, and r²SCAN+rVV10 repeated a few. The other methods are single points at its structures. A molecule H–Y splits across a bond M–X, to give M–Y and X–H. It reacts, with no second one to help it, and energies have no zero-point term. A top is a path's highest saddle, and its barrier counts from the lowest minimum found before it, inside the film. A lowest value is among the few bonds that DFT repeated, and a typical one is a mean over about three near the potential's median. Energies over the free gas include the strain of making room in a cell of fixed volume, which a surface would spare, and which can outweigh the bonds' own energies in a dense film or for a large molecule. At a metal, Y usually ends among several cations, of which M is only one and needn't be the nearest, so a film's different bonds can give much the same products. In a silicate X may have no second Si, so that the reaction there cuts no bridge between two Si. These reactions missed our thin check against measurements: the lowest energies of reaction were about 1.1 eV (530%) too low, the measured ones lay between our lowest and typical ones, and one of three orders was wrong. In small molecules all four functionals put such tops about 0.2 eV (15%) under CCSD(T)'s, so their agreement doesn't bound the error. A typical value is also unsure by about 0.2 eV (11 to 27%), from the choice of bonds. In films with a metal, a harder search moved values by up to 0.4 eV (about half their size), and a large molecule's typical ones by far more."], "members": [{"member": "hydrogenated amorphous silicon carbide (SiC:H) with 42% H", "note": "Of the 6 bonds studied, the molecule gives its H to M first at 1.", "r²SCAN+rVV10": 0.43, "r²SCAN": 0.78, "rev-vdW-DF2": 0.39, "PBE0-D3(BJ)": 0.4}, {"member": "hydrogenated amorphous silicon carbonitride (SiCN:H) with 21% H", "note": "Of the 7 bonds studied, the molecule splits at another bond first at 1. By the potential, the molecule splits at another bond first at 5 of 30 random bonds, so it may have easier ways to react.", "r²SCAN+rVV10": 0.03, "r²SCAN": 0.45, "rev-vdW-DF2": -0.1, "PBE0-D3(BJ)": 0.09}, {"member": "hydrogenated amorphous silicon carbonitride (SiCN:H) with 39% H", "r²SCAN+rVV10": 0.32, "r²SCAN": 0.63, "rev-vdW-DF2": 0.32, "PBE0-D3(BJ)": 0.3}, {"member": "hydrogenated amorphous silicon nitride (SiN:H) with 20% H", "note": "Of the 7 bonds studied, the molecule splits at another bond first at 1. By the potential, the molecule splits at another bond first at 7 of 40 random bonds, so it may have easier ways to react.", "r²SCAN+rVV10": 0.77, "r²SCAN": 1.13, "rev-vdW-DF2": 0.74, "PBE0-D3(BJ)": 0.72}, {"member": "hydrogenated amorphous silicon, with 10% H", "note": "Of the 6 bonds studied, the molecule splits at another bond first at 1. The path's stretches weren't all joined by saddles' own descents, so it may have a further hump.", "r²SCAN+rVV10": 0.06, "r²SCAN": 0.41, "rev-vdW-DF2": -0.07, "PBE0-D3(BJ)": -0.09}, {"member": "silicon-rich hydrogenated amorphous silicon nitride (SiN:H) with 13% H", "note": "Of the 5 bonds studied, the molecule splits at another bond first at 1 and gives its H to M first at 1.", "r²SCAN+rVV10": -0.03, "r²SCAN": 0.35, "rev-vdW-DF2": -0.12, "PBE0-D3(BJ)": -0.09}], "agreement": {"margin": 0.1, "all methods": {"on_each_member's_sign": {"agree": 3, "disagree": 1, "too_close_to_tell": 2}, "on_each_pair's_order": {"agree": 11, "disagree": 0, "too_close_to_tell": 4}}, "r²SCAN against r²SCAN+rVV10": {"on_each_member's_sign": {"agree": 3, "disagree": 0, "too_close_to_tell": 3}, "on_each_pair's_order": {"agree": 12, "disagree": 0, "too_close_to_tell": 3}, "mean_difference": 0.362, "mean_absolute_difference_as_percent_of_the_mean_size": 132.3, "mean_absolute_difference_in_changes_between_members_as_percent_of_their_mean_size": 11.9}, "rev-vdW-DF2 against r²SCAN+rVV10": {"on_each_member's_sign": {"agree": 3, "disagree": 0, "too_close_to_tell": 3}, "on_each_pair's_order": {"agree": 11, "disagree": 0, "too_close_to_tell": 4}, "mean_difference": -0.07, "mean_absolute_difference_as_percent_of_the_mean_size": 25.6, "mean_absolute_difference_in_changes_between_members_as_percent_of_their_mean_size": 18.3}, "PBE0-D3(BJ) against r²SCAN+rVV10": {"on_each_member's_sign": {"agree": 3, "disagree": 0, "too_close_to_tell": 3}, "on_each_pair's_order": {"agree": 11, "disagree": 0, "too_close_to_tell": 4}, "mean_difference": -0.0417, "mean_absolute_difference_as_percent_of_the_mean_size": 22.6, "mean_absolute_difference_in_changes_between_members_as_percent_of_their_mean_size": 21.8}}}, {"quantity": "the barrier at the bond with the lowest top, in eV", "methods_and_checks": ["Plane-wave PAW DFT in VASP 6.6.1, at Γ, in periodic amorphous cells with no surface, which a learned potential quenched or annealed and DFT relaxed. The learned potential PET-MAD searched the bonds, and r²SCAN+rVV10 repeated a few. The other methods are single points at its structures. A molecule H–Y splits across a bond M–X, to give M–Y and X–H. It reacts, with no second one to help it, and energies have no zero-point term. A top is a path's highest saddle, and its barrier counts from the lowest minimum found before it, inside the film. A lowest value is among the few bonds that DFT repeated, and a typical one is a mean over about three near the potential's median. Energies over the free gas include the strain of making room in a cell of fixed volume, which a surface would spare, and which can outweigh the bonds' own energies in a dense film or for a large molecule. At a metal, Y usually ends among several cations, of which M is only one and needn't be the nearest, so a film's different bonds can give much the same products. In a silicate X may have no second Si, so that the reaction there cuts no bridge between two Si. These reactions missed our thin check against measurements: the lowest energies of reaction were about 1.1 eV (530%) too low, the measured ones lay between our lowest and typical ones, and one of three orders was wrong. In small molecules all four functionals put such tops about 0.2 eV (15%) under CCSD(T)'s, so their agreement doesn't bound the error. A typical value is also unsure by about 0.2 eV (11 to 27%), from the choice of bonds. In films with a metal, a harder search moved values by up to 0.4 eV (about half their size), and a large molecule's typical ones by far more."], "members": [{"member": "hydrogenated amorphous silicon carbide (SiC:H) with 42% H", "note": "Of the 6 bonds studied, the molecule gives its H to M first at 1.", "r²SCAN+rVV10": 0.72, "r²SCAN": 0.74, "rev-vdW-DF2": 0.66, "PBE0-D3(BJ)": 0.76}, {"member": "hydrogenated amorphous silicon carbonitride (SiCN:H) with 21% H", "note": "Of the 7 bonds studied, the molecule splits at another bond first at 1. By the potential, the molecule splits at another bond first at 5 of 30 random bonds, so it may have easier ways to react.", "r²SCAN+rVV10": 0.56, "r²SCAN": 0.61, "rev-vdW-DF2": 0.44, "PBE0-D3(BJ)": 0.72}, {"member": "hydrogenated amorphous silicon carbonitride (SiCN:H) with 39% H", "r²SCAN+rVV10": 0.69, "r²SCAN": 0.71, "rev-vdW-DF2": 0.66, "PBE0-D3(BJ)": 0.72}, {"member": "hydrogenated amorphous silicon nitride (SiN:H) with 20% H", "note": "Of the 7 bonds studied, the molecule splits at another bond first at 1. By the potential, the molecule splits at another bond first at 7 of 40 random bonds, so it may have easier ways to react.", "r²SCAN+rVV10": 1.49, "r²SCAN": 1.52, "rev-vdW-DF2": 1.48, "PBE0-D3(BJ)": 1.51}, {"member": "hydrogenated amorphous silicon, with 10% H", "note": "Of the 6 bonds studied, the molecule splits at another bond first at 1. The path's stretches weren't all joined by saddles' own descents, so it may have a further hump.", "r²SCAN+rVV10": 0.17, "r²SCAN": 0.19, "rev-vdW-DF2": 0.09, "PBE0-D3(BJ)": 0.18}, {"member": "silicon-rich hydrogenated amorphous silicon nitride (SiN:H) with 13% H", "note": "Of the 5 bonds studied, the molecule splits at another bond first at 1 and gives its H to M first at 1.", "r²SCAN+rVV10": 0.39, "r²SCAN": 0.42, "rev-vdW-DF2": 0.28, "PBE0-D3(BJ)": 0.43}], "agreement": {"margin": 0.1, "all methods": {"on_each_member's_sign": {"agree": 5, "disagree": 0, "too_close_to_tell": 1}, "on_each_pair's_order": {"agree": 12, "disagree": 0, "too_close_to_tell": 3}}, "r²SCAN against r²SCAN+rVV10": {"on_each_member's_sign": {"agree": 6, "disagree": 0}, "on_each_pair's_order": {"agree": 13, "disagree": 0, "too_close_to_tell": 2}, "mean_difference": 0.0283, "mean_absolute_difference_as_percent_of_the_mean_size": 4.2, "mean_absolute_difference_in_changes_between_members_as_percent_of_their_mean_size": 2.5}, "rev-vdW-DF2 against r²SCAN+rVV10": {"on_each_member's_sign": {"agree": 5, "disagree": 0, "too_close_to_tell": 1}, "on_each_pair's_order": {"agree": 14, "disagree": 0, "too_close_to_tell": 1}, "mean_difference": -0.0683, "mean_absolute_difference_as_percent_of_the_mean_size": 10.2, "mean_absolute_difference_in_changes_between_members_as_percent_of_their_mean_size": 10.5}, "PBE0-D3(BJ) against r²SCAN+rVV10": {"on_each_member's_sign": {"agree": 6, "disagree": 0}, "on_each_pair's_order": {"agree": 12, "disagree": 0, "too_close_to_tell": 3}, "mean_difference": 0.05, "mean_absolute_difference_as_percent_of_the_mean_size": 7.5, "mean_absolute_difference_in_changes_between_members_as_percent_of_their_mean_size": 10.6}}}, {"quantity": "the lowest energy of reaction, in eV", "methods_and_checks": ["Plane-wave PAW DFT in VASP 6.6.1, at Γ, in periodic amorphous cells with no surface, which a learned potential quenched or annealed and DFT relaxed. The learned potential PET-MAD searched the bonds, and r²SCAN+rVV10 repeated a few. The other methods are single points at its structures. A molecule H–Y splits across a bond M–X, to give M–Y and X–H. It reacts, with no second one to help it, and energies have no zero-point term. A top is a path's highest saddle, and its barrier counts from the lowest minimum found before it, inside the film. A lowest value is among the few bonds that DFT repeated, and a typical one is a mean over about three near the potential's median. Energies over the free gas include the strain of making room in a cell of fixed volume, which a surface would spare, and which can outweigh the bonds' own energies in a dense film or for a large molecule. At a metal, Y usually ends among several cations, of which M is only one and needn't be the nearest, so a film's different bonds can give much the same products. In a silicate X may have no second Si, so that the reaction there cuts no bridge between two Si. These reactions missed our thin check against measurements: the lowest energies of reaction were about 1.1 eV (530%) too low, the measured ones lay between our lowest and typical ones, and one of three orders was wrong. In small molecules all four functionals put such tops about 0.2 eV (15%) under CCSD(T)'s, so their agreement doesn't bound the error. A typical value is also unsure by about 0.2 eV (11 to 27%), from the choice of bonds. In films with a metal, a harder search moved values by up to 0.4 eV (about half their size), and a large molecule's typical ones by far more."], "members": [{"member": "hydrogenated amorphous silicon carbide (SiC:H) with 42% H", "r²SCAN+rVV10": -1.07, "r²SCAN": -0.81, "rev-vdW-DF2": -1.07, "PBE0-D3(BJ)": -1.11}, {"member": "hydrogenated amorphous silicon carbonitride (SiCN:H) with 21% H", "r²SCAN+rVV10": -1.18, "r²SCAN": -0.91, "rev-vdW-DF2": -1.14, "PBE0-D3(BJ)": -1.25}, {"member": "hydrogenated amorphous silicon carbonitride (SiCN:H) with 39% H", "r²SCAN+rVV10": -1.2, "r²SCAN": -0.96, "rev-vdW-DF2": -1.17, "PBE0-D3(BJ)": -1.2}, {"member": "hydrogenated amorphous silicon nitride (SiN:H) with 20% H", "r²SCAN+rVV10": -1.2, "r²SCAN": -0.95, "rev-vdW-DF2": -1.18, "PBE0-D3(BJ)": -1.22}, {"member": "hydrogenated amorphous silicon, with 10% H", "r²SCAN+rVV10": -0.99, "r²SCAN": -0.75, "rev-vdW-DF2": -1.04, "PBE0-D3(BJ)": -1.07}, {"member": "silicon-rich hydrogenated amorphous silicon nitride (SiN:H) with 13% H", "r²SCAN+rVV10": -1.38, "r²SCAN": -1.12, "rev-vdW-DF2": -1.39, "PBE0-D3(BJ)": -1.4}], "agreement": {"margin": 0.1, "all methods": {"on_each_member's_sign": {"agree": 6, "disagree": 0}, "on_each_pair's_order": {"agree": 8, "disagree": 0, "too_close_to_tell": 7}}, "r²SCAN against r²SCAN+rVV10": {"on_each_member's_sign": {"agree": 6, "disagree": 0}, "on_each_pair's_order": {"agree": 10, "disagree": 0, "too_close_to_tell": 5}, "mean_difference": 0.253, "mean_absolute_difference_as_percent_of_the_mean_size": 21.7, "mean_absolute_difference_in_changes_between_members_as_percent_of_their_mean_size": 9.3}, "rev-vdW-DF2 against r²SCAN+rVV10": {"on_each_member's_sign": {"agree": 6, "disagree": 0}, "on_each_pair's_order": {"agree": 8, "disagree": 0, "too_close_to_tell": 7}, "mean_difference": 0.005, "mean_absolute_difference_as_percent_of_the_mean_size": 2.1, "mean_absolute_difference_in_changes_between_members_as_percent_of_their_mean_size": 25.0}, "PBE0-D3(BJ) against r²SCAN+rVV10": {"on_each_member's_sign": {"agree": 6, "disagree": 0}, "on_each_pair's_order": {"agree": 10, "disagree": 0, "too_close_to_tell": 5}, "mean_difference": -0.0383, "mean_absolute_difference_as_percent_of_the_mean_size": 3.3, "mean_absolute_difference_in_changes_between_members_as_percent_of_their_mean_size": 24.2}}}, {"quantity": "a typical top over the free gas, in eV", "methods_and_checks": ["Plane-wave PAW DFT in VASP 6.6.1, at Γ, in periodic amorphous cells with no surface, which a learned potential quenched or annealed and DFT relaxed. The learned potential PET-MAD searched the bonds, and r²SCAN+rVV10 repeated a few. The other methods are single points at its structures. A molecule H–Y splits across a bond M–X, to give M–Y and X–H. It reacts, with no second one to help it, and energies have no zero-point term. A top is a path's highest saddle, and its barrier counts from the lowest minimum found before it, inside the film. A lowest value is among the few bonds that DFT repeated, and a typical one is a mean over about three near the potential's median. Energies over the free gas include the strain of making room in a cell of fixed volume, which a surface would spare, and which can outweigh the bonds' own energies in a dense film or for a large molecule. At a metal, Y usually ends among several cations, of which M is only one and needn't be the nearest, so a film's different bonds can give much the same products. In a silicate X may have no second Si, so that the reaction there cuts no bridge between two Si. These reactions missed our thin check against measurements: the lowest energies of reaction were about 1.1 eV (530%) too low, the measured ones lay between our lowest and typical ones, and one of three orders was wrong. In small molecules all four functionals put such tops about 0.2 eV (15%) under CCSD(T)'s, so their agreement doesn't bound the error. A typical value is also unsure by about 0.2 eV (11 to 27%), from the choice of bonds. In films with a metal, a harder search moved values by up to 0.4 eV (about half their size), and a large molecule's typical ones by far more."], "members": [{"member": "hydrogenated amorphous silicon carbide (SiC:H) with 42% H", "note": "It's over 2 bonds. Of the 3 typical bonds studied, the molecule gives its H to M first at 1.", "r²SCAN+rVV10": 1.62, "r²SCAN": 1.99, "rev-vdW-DF2": 1.54, "PBE0-D3(BJ)": 1.46}, {"member": "hydrogenated amorphous silicon carbonitride (SiCN:H) with 21% H", "note": "It's over 3 bonds. The potential found a path of this reaction's own at only 12 of 30 random bonds.", "r²SCAN+rVV10": 1.27, "r²SCAN": 1.66, "rev-vdW-DF2": 1.18, "PBE0-D3(BJ)": 1.16}, {"member": "hydrogenated amorphous silicon carbonitride (SiCN:H) with 39% H", "note": "It's over 3 bonds.", "r²SCAN+rVV10": 0.87, "r²SCAN": 1.17, "rev-vdW-DF2": 0.78, "PBE0-D3(BJ)": 0.88}, {"member": "hydrogenated amorphous silicon nitride (SiN:H) with 20% H", "note": "It's over 3 bonds. The potential found a path of this reaction's own at only 19 of 40 random bonds.", "r²SCAN+rVV10": 1.65, "r²SCAN": 2.06, "rev-vdW-DF2": 1.59, "PBE0-D3(BJ)": 1.46}, {"member": "hydrogenated amorphous silicon, with 10% H", "note": "It's over 2 bonds. Of the 3 typical bonds studied, the molecule splits at another bond first at 1.", "r²SCAN+rVV10": 1.25, "r²SCAN": 1.59, "rev-vdW-DF2": 1.03, "PBE0-D3(BJ)": 0.97}, {"member": "silicon-rich hydrogenated amorphous silicon nitride (SiN:H) with 13% H", "note": "Of the 3 typical bonds studied, the molecule splits at another bond first at 1 and gives its H to M first at 1."}], "agreement": {"margin": 0.1, "all methods": {"on_each_member's_sign": {"agree": 5, "disagree": 0}, "on_each_pair's_order": {"agree": 7, "disagree": 0, "too_close_to_tell": 3}}, "r²SCAN against r²SCAN+rVV10": {"on_each_member's_sign": {"agree": 5, "disagree": 0}, "on_each_pair's_order": {"agree": 8, "disagree": 0, "too_close_to_tell": 2}, "mean_difference": 0.362, "mean_absolute_difference_as_percent_of_the_mean_size": 27.2, "mean_absolute_difference_in_changes_between_members_as_percent_of_their_mean_size": 14.0}, "rev-vdW-DF2 against r²SCAN+rVV10": {"on_each_member's_sign": {"agree": 5, "disagree": 0}, "on_each_pair's_order": {"agree": 8, "disagree": 0, "too_close_to_tell": 2}, "mean_difference": -0.108, "mean_absolute_difference_as_percent_of_the_mean_size": 8.1, "mean_absolute_difference_in_changes_between_members_as_percent_of_their_mean_size": 17.1}, "PBE0-D3(BJ) against r²SCAN+rVV10": {"on_each_member's_sign": {"agree": 5, "disagree": 0}, "on_each_pair's_order": {"agree": 7, "disagree": 0, "too_close_to_tell": 3}, "mean_difference": -0.146, "mean_absolute_difference_as_percent_of_the_mean_size": 11.3, "mean_absolute_difference_in_changes_between_members_as_percent_of_their_mean_size": 34.2}}}, {"quantity": "a typical barrier, in eV", "methods_and_checks": ["Plane-wave PAW DFT in VASP 6.6.1, at Γ, in periodic amorphous cells with no surface, which a learned potential quenched or annealed and DFT relaxed. The learned potential PET-MAD searched the bonds, and r²SCAN+rVV10 repeated a few. The other methods are single points at its structures. A molecule H–Y splits across a bond M–X, to give M–Y and X–H. It reacts, with no second one to help it, and energies have no zero-point term. A top is a path's highest saddle, and its barrier counts from the lowest minimum found before it, inside the film. A lowest value is among the few bonds that DFT repeated, and a typical one is a mean over about three near the potential's median. Energies over the free gas include the strain of making room in a cell of fixed volume, which a surface would spare, and which can outweigh the bonds' own energies in a dense film or for a large molecule. At a metal, Y usually ends among several cations, of which M is only one and needn't be the nearest, so a film's different bonds can give much the same products. In a silicate X may have no second Si, so that the reaction there cuts no bridge between two Si. These reactions missed our thin check against measurements: the lowest energies of reaction were about 1.1 eV (530%) too low, the measured ones lay between our lowest and typical ones, and one of three orders was wrong. In small molecules all four functionals put such tops about 0.2 eV (15%) under CCSD(T)'s, so their agreement doesn't bound the error. A typical value is also unsure by about 0.2 eV (11 to 27%), from the choice of bonds. In films with a metal, a harder search moved values by up to 0.4 eV (about half their size), and a large molecule's typical ones by far more."], "members": [{"member": "hydrogenated amorphous silicon carbide (SiC:H) with 42% H", "note": "It's over 2 bonds. Of the 3 typical bonds studied, the molecule gives its H to M first at 1.", "r²SCAN+rVV10": 1.3, "r²SCAN": 1.31, "rev-vdW-DF2": 1.17, "PBE0-D3(BJ)": 1.27}, {"member": "hydrogenated amorphous silicon carbonitride (SiCN:H) with 21% H", "note": "It's over 3 bonds. The potential found a path of this reaction's own at only 12 of 30 random bonds.", "r²SCAN+rVV10": 0.65, "r²SCAN": 0.66, "rev-vdW-DF2": 0.6, "PBE0-D3(BJ)": 0.73}, {"member": "hydrogenated amorphous silicon carbonitride (SiCN:H) with 39% H", "note": "It's over 3 bonds.", "r²SCAN+rVV10": 1.34, "r²SCAN": 1.36, "rev-vdW-DF2": 1.26, "PBE0-D3(BJ)": 1.39}, {"member": "hydrogenated amorphous silicon nitride (SiN:H) with 20% H", "note": "It's over 3 bonds. The potential found a path of this reaction's own at only 19 of 40 random bonds.", "r²SCAN+rVV10": 0.82, "r²SCAN": 0.83, "rev-vdW-DF2": 0.73, "PBE0-D3(BJ)": 0.85}, {"member": "hydrogenated amorphous silicon, with 10% H", "note": "It's over 2 bonds. Of the 3 typical bonds studied, the molecule splits at another bond first at 1.", "r²SCAN+rVV10": 0.11, "r²SCAN": 0.13, "rev-vdW-DF2": -0.02, "PBE0-D3(BJ)": 0.13}, {"member": "silicon-rich hydrogenated amorphous silicon nitride (SiN:H) with 13% H", "note": "Of the 3 typical bonds studied, the molecule splits at another bond first at 1 and gives its H to M first at 1."}], "agreement": {"margin": 0.1, "all methods": {"on_each_member's_sign": {"agree": 4, "disagree": 0, "too_close_to_tell": 1}, "on_each_pair's_order": {"agree": 9, "disagree": 0, "too_close_to_tell": 1}}, "r²SCAN against r²SCAN+rVV10": {"on_each_member's_sign": {"agree": 5, "disagree": 0}, "on_each_pair's_order": {"agree": 9, "disagree": 0, "too_close_to_tell": 1}, "mean_difference": 0.014, "mean_absolute_difference_as_percent_of_the_mean_size": 1.7, "mean_absolute_difference_in_changes_between_members_as_percent_of_their_mean_size": 1.0}, "rev-vdW-DF2 against r²SCAN+rVV10": {"on_each_member's_sign": {"agree": 4, "disagree": 0, "too_close_to_tell": 1}, "on_each_pair's_order": {"agree": 9, "disagree": 0, "too_close_to_tell": 1}, "mean_difference": -0.096, "mean_absolute_difference_as_percent_of_the_mean_size": 11.4, "mean_absolute_difference_in_changes_between_members_as_percent_of_their_mean_size": 6.8}, "PBE0-D3(BJ) against r²SCAN+rVV10": {"on_each_member's_sign": {"agree": 5, "disagree": 0}, "on_each_pair's_order": {"agree": 9, "disagree": 0, "too_close_to_tell": 1}, "mean_difference": 0.03, "mean_absolute_difference_as_percent_of_the_mean_size": 5.0, "mean_absolute_difference_in_changes_between_members_as_percent_of_their_mean_size": 8.0}}}, {"quantity": "a typical energy of reaction, in eV", "methods_and_checks": ["Plane-wave PAW DFT in VASP 6.6.1, at Γ, in periodic amorphous cells with no surface, which a learned potential quenched or annealed and DFT relaxed. The learned potential PET-MAD searched the bonds, and r²SCAN+rVV10 repeated a few. The other methods are single points at its structures. A molecule H–Y splits across a bond M–X, to give M–Y and X–H. It reacts, with no second one to help it, and energies have no zero-point term. A top is a path's highest saddle, and its barrier counts from the lowest minimum found before it, inside the film. A lowest value is among the few bonds that DFT repeated, and a typical one is a mean over about three near the potential's median. Energies over the free gas include the strain of making room in a cell of fixed volume, which a surface would spare, and which can outweigh the bonds' own energies in a dense film or for a large molecule. At a metal, Y usually ends among several cations, of which M is only one and needn't be the nearest, so a film's different bonds can give much the same products. In a silicate X may have no second Si, so that the reaction there cuts no bridge between two Si. These reactions missed our thin check against measurements: the lowest energies of reaction were about 1.1 eV (530%) too low, the measured ones lay between our lowest and typical ones, and one of three orders was wrong. In small molecules all four functionals put such tops about 0.2 eV (15%) under CCSD(T)'s, so their agreement doesn't bound the error. A typical value is also unsure by about 0.2 eV (11 to 27%), from the choice of bonds. In films with a metal, a harder search moved values by up to 0.4 eV (about half their size), and a large molecule's typical ones by far more."], "members": [{"member": "hydrogenated amorphous silicon carbide (SiC:H) with 42% H", "note": "It's over 3 bonds.", "r²SCAN+rVV10": -0.14, "r²SCAN": 0.12, "rev-vdW-DF2": -0.17, "PBE0-D3(BJ)": -0.25}, {"member": "hydrogenated amorphous silicon carbonitride (SiCN:H) with 21% H", "note": "It's over 3 bonds. The potential found a path of this reaction's own at only 12 of 30 random bonds.", "r²SCAN+rVV10": -0.68, "r²SCAN": -0.41, "rev-vdW-DF2": -0.67, "PBE0-D3(BJ)": -0.81}, {"member": "hydrogenated amorphous silicon carbonitride (SiCN:H) with 39% H", "note": "It's over 3 bonds.", "r²SCAN+rVV10": -0.79, "r²SCAN": -0.58, "rev-vdW-DF2": -0.78, "PBE0-D3(BJ)": -0.81}, {"member": "hydrogenated amorphous silicon nitride (SiN:H) with 20% H", "note": "It's over 3 bonds. The potential found a path of this reaction's own at only 19 of 40 random bonds.", "r²SCAN+rVV10": 0.02, "r²SCAN": 0.31, "rev-vdW-DF2": 0.03, "PBE0-D3(BJ)": -0.12}, {"member": "hydrogenated amorphous silicon, with 10% H", "note": "It's over 3 bonds.", "r²SCAN+rVV10": -0.21, "r²SCAN": 0.02, "rev-vdW-DF2": -0.3, "PBE0-D3(BJ)": -0.38}, {"member": "silicon-rich hydrogenated amorphous silicon nitride (SiN:H) with 13% H", "note": "It's over 3 bonds.", "r²SCAN+rVV10": -0.46, "r²SCAN": -0.18, "rev-vdW-DF2": -0.43, "PBE0-D3(BJ)": -0.61}], "agreement": {"margin": 0.1, "all methods": {"on_each_member's_sign": {"agree": 3, "disagree": 2, "too_close_to_tell": 1}, "on_each_pair's_order": {"agree": 13, "disagree": 0, "too_close_to_tell": 2}}, "r²SCAN against r²SCAN+rVV10": {"on_each_member's_sign": {"agree": 3, "disagree": 1, "too_close_to_tell": 2}, "on_each_pair's_order": {"agree": 14, "disagree": 0, "too_close_to_tell": 1}, "mean_difference": 0.257, "mean_absolute_difference_as_percent_of_the_mean_size": 67.0, "mean_absolute_difference_in_changes_between_members_as_percent_of_their_mean_size": 9.5}, "rev-vdW-DF2 against r²SCAN+rVV10": {"on_each_member's_sign": {"agree": 5, "disagree": 0, "too_close_to_tell": 1}, "on_each_pair's_order": {"agree": 14, "disagree": 0, "too_close_to_tell": 1}, "mean_difference": -0.01, "mean_absolute_difference_as_percent_of_the_mean_size": 7.8, "mean_absolute_difference_in_changes_between_members_as_percent_of_their_mean_size": 12.2}, "PBE0-D3(BJ) against r²SCAN+rVV10": {"on_each_member's_sign": {"agree": 5, "disagree": 0, "too_close_to_tell": 1}, "on_each_pair's_order": {"agree": 13, "disagree": 0, "too_close_to_tell": 2}, "mean_difference": -0.12, "mean_absolute_difference_as_percent_of_the_mean_size": 31.3, "mean_absolute_difference_in_changes_between_members_as_percent_of_their_mean_size": 14.9}}}]}